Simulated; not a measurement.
{"material": "amorphous Hf₇₄Si₁₈Mg₈ oxide", "nominal_atomic_percent": {"Hf": 25.34, "Mg": 2.74, "O": 65.75, "Si": 6.16}, "how_its_cells_were_made": "The learned potential PET-MAD-S 1.6 cooled 6 melts of about 99 atoms (starting temperature 4100 to 4500 K) at 90 to 99 K/ps, with its pressure corrected to DFT's, to 45% of their starting temperature, and then to 300 K in a few ps. VASP, in r²SCAN+rVV10 without spin, then relaxed each glass's atoms and volume at 0 K. Springs kept the hot anions from pairing. So fast a quench leaves more disorder than a real glass has, and the composition may really crystallise or unmix.", "cell": "Number 3 of 6. One cell's values scatter about the glass's.", "atoms_in_the_cell": {"Hf": 25, "Mg": 2, "O": 64, "Si": 6}, "structure": {"method": "A learned potential's quench, last relaxed in r²SCAN+rVV10 by our DFT code.", "cubic_cell_side_angstrom": 10.604, "positions_angstrom": {"Hf": [[3.42, 8.45, 3.63], [1.51, 2.21, 2.56], [1.95, 3.31, 5.67], [6.85, 0.01, 6.79], [4.4, 7.01, 0.41], [9.5, 9.03, 7.37], [3.74, 4.83, 2.94], [7.48, 8.29, 9.99], [4.82, 2.55, 7.79], [4.45, 0.94, 4.4], [6.92, 3.98, 4.67], [5.51, 3.67, 0.28], [3.53, 0.51, 10.45], [6.54, 7.54, 5.32], [10.07, 6.58, 10.41], [1.89, 9.62, 6.41], [9.73, 10.55, 1.86], [2.36, 4.45, 9.26], [7.45, 6.03, 2.25], [6.79, 5.19, 7.76], [3.13, 6.39, 6.18], [10.19, 1.13, 5.13], [0.95, 1.37, 8.33], [7.73, 1.0, 9.79], [9.98, 3.33, 10.44]], "Mg": [[10.33, 4.67, 3.12], [0.19, 8.26, 3.99]], "O": [[8.77, 1.07, 3.64], [10.37, 2.3, 1.48], [7.16, 5.73, 5.79], [0.39, 3.0, 4.42], [0.6, 0.62, 3.37], [3.44, 4.72, 4.98], [3.2, 8.33, 7.41], [8.42, 7.22, 0.84], [2.82, 3.17, 7.58], [6.43, 1.38, 8.28], [10.32, 6.35, 4.32], [0.1, 9.68, 5.45], [1.32, 5.25, 6.04], [9.47, 5.19, 6.64], [6.02, 8.35, 1.11], [3.76, 6.82, 2.31], [9.51, 4.95, 1.03], [8.38, 10.1, 0.3], [3.03, 2.29, 4.18], [6.25, 2.11, 3.82], [8.49, 2.93, 5.72], [0.07, 2.9, 7.14], [7.02, 0.09, 2.23], [7.37, 6.6, 8.93], [7.98, 8.6, 6.16], [4.26, 2.37, 9.87], [2.76, 1.17, 1.46], [2.05, 7.82, 5.1], [4.64, 9.97, 2.77], [5.14, 6.59, 7.18], [8.33, 3.8, 8.33], [9.45, 8.04, 9.19], [4.46, 3.34, 1.9], [0.57, 10.02, 8.01], [9.59, 1.57, 9.36], [5.5, 0.11, 0.22], [5.79, 5.05, 3.41], [3.24, 10.07, 4.93], [7.65, 9.78, 8.53], [1.29, 2.69, 9.86], [0.06, 7.47, 6.79], [5.17, 8.1, 9.36], [2.78, 5.88, 8.08], [5.99, 5.67, 0.78], [3.16, 8.94, 0.43], [1.76, 4.29, 2.58], [4.9, 1.16, 6.28], [7.3, 2.68, 0.25], [1.1, 7.34, 0.48], [3.52, 5.23, 0.09], [0.7, 10.04, 0.63], [8.85, 0.44, 6.59], [5.84, 3.67, 6.46], [9.56, 8.97, 2.74], [4.54, 7.35, 4.84], [1.5, 1.15, 6.24], [8.34, 4.61, 3.37], [5.59, 9.06, 6.86], [7.15, 7.47, 3.49], [2.8, 0.52, 8.61], [5.43, 4.27, 8.9], [6.52, 10.42, 4.73], [1.69, 8.62, 2.63], [0.38, 4.98, 9.5]], "Si": [[4.76, 8.06, 7.81], [10.55, 6.13, 5.9], [9.23, 3.63, 6.98], [7.21, 0.8, 3.65], [1.61, 8.78, 1.01], [5.79, 9.88, 1.59]]}}, "density": {"method": "The volume that VASP's r²SCAN+rVV10 gave after the learned potential's quench.", "known_error": "It was 4% from the measured density (root mean square) in 45 oxide glasses and dense films.", "g_per_cm3": 7.94}, "thermal_conductivity": {"method": "Calculated by the harmonic theory of Allen and Feldman, in r²SCAN+rVV10 without spin, by our plane-wave PAW DFT code. That relaxed the cell's atoms again at its volume, to 0.003 eV/Å, and found its force constants by perturbation theory, at 500 eV and Γ. They were interpolated to 4×4×4 wavevectors, with the long-ranged forces of the Born charges. A mode's diffusivity sums its couplings to the others by the heat flux, and we gave that sum's delta function a Gaussian's standard deviation of 1.2 meV, which is four spacings of the lower half of the modes. The modes have Bose–Einstein statistics, and the structure is frozen at every temperature. Anharmonicity, the long free paths of sound waves, any electrons' heat and a film's interfaces are left out.", "known_error": "It usually reads low, and it failed its check on films. For about 55 bulk oxide glasses at room temperature, it gave a median 0.8 of the measured value, and 0.65 to 1.1 for eight in ten. About a quarter of those were measured as diffusivities, which we multiplied by our own heat capacities. For 19 oxide and nitride films the median was 0.8 too, but that range was 0.5 to 1.6, and it predicted the changes between one laboratory's films no better than assuming none. In–Zn and In–Ga–Zn oxides read 0.45 to 0.75, and no oxide of Hf or Zr could be checked. Other temperatures are nearly unchecked, and the cold values can be much lower still, as Si₃N₄'s was at 100 K.", "cautions": ["Some of these results are doubtful; see the notes after them."], "at_300_k_w_per_m_k": 0.78, "along_x_y_and_z_at_300_k_w_per_m_k": [0.753, 0.813, 0.773], "by_temperature_w_per_m_k": {"100 K": 0.395, "150 K": 0.539, "200 K": 0.646, "250 K": 0.724, "300 K": 0.78, "400 K": 0.851, "500 K": 0.891, "600 K": 0.915}, "notes_on_the_results": {"cautions": ["In this cell, some interpolated modes away from Γ are imaginary, and are left out.", "It had an imaginary mode of 11.5 cm⁻¹ at Γ, and was pushed along that and relaxed again."]}}, "dielectric_response": {"method": "Perturbation theory in r²SCAN+rVV10 by our DFT code, on a shifted 2×2×2 mesh, with the ions' part from the harmonic modes at Γ. One soft mode can dominate that part in a cell.", "known_error": "These weren't themselves checked against measurements. In 356 oxide cells both constants were a median 2% above those of a method in VASP, whose static constant erred by about 25% against measured oxides. That one was 1.6 to 1.8 times too high for five of nine films with much La or Zr, and only 0.4 to 0.6 of the four highest measured constants, those of Nb₂O₅, SrTa₂O₆, LaLuO₃ and a bismuth borate.", "electronic_dielectric_constant": 3.93, "static_dielectric_constant": 16.5, "mean_born_charges_e": {"Hf": 4.92, "Mg": 2.25, "O": -2.32, "Si": 3.47}}, "run_times": ["r²SCAN+rVV10 relaxation, perturbation theory with a field and Allen–Feldman sums in our DFT code (97 atoms): 1,154 s on 16 vCPUs (AMD EPYC)."]}